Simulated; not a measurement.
{"formula": "W2CrMn5B2", "space_group": "P4/mbm", "property": "electric field gradients and quadrupole couplings", "method": {"name": "r²SCAN", "program": "dft", "known_error": "In our tests on 74 crystals, none a known magnet or with a U, 83 quadrupole couplings lay typically 10% from the measured ones, but small ones can be far off, and in four salts with nearly degenerate d orbitals Fe's Mössbauer splittings were mostly 1.6 to 3 times too large."}, "notes": ["The gradients are for atoms at rest. Vzz is the tensor's principal value of largest size. A coupling is the size of eQVzz/h, for the isotope's tabulated quadrupole moment Q (Stone, IAEA, INDC(NDS)-0833, 2021). A site's number counts its element's sites in the structure's order.", "Spin–orbit coupling is left out, which can move the gradients at and beside W. In our tests it moved some heavy elements' by next to nothing, and Bi's in Bi₂Se₃ by over half.", "We haven't compared a gradient at W with measurement, so the known error doesn't cover it.", "The remaining notes are on the crystal's structure and ground state.", "r²SCAN puts the magnetic metals Cr, Fe and Co too low in energy beside many of their compounds, so one that has been made can seem unstable, most of all where that element is among its competing phases.", "r²SCAN can give a metal moments that are too large, or that the real one lacks, and can choose the wrong order."], "caution": "The crystal's structure or ground state is in some doubt; see the notes after the results.", "structure": {"cell": {"a": 8.478, "c": 3.116}, "sites": [["W", "4g", 0.173, 0.673, 0], ["Cr", "2a", 0, 0, 0], ["Mn", "2c", 0, 0.5, 0.5], ["Mn", "8j", 0.0669, 0.213, 0.5], ["B", "4g", 0.3811, 0.8811, 0]], "relaxed_in": "r²SCAN", "starting_structure": "a calculated one from the Alexandria database"}, "values": {"sites": {"W": {"Vzz_1e21_V_per_m2": 13.3, "asymmetry": 0.35}, "Cr": {"Vzz_1e21_V_per_m2": -1.76, "asymmetry": 0.09, "isotope": "53Cr", "quadrupole_coupling_size_MHz": 6.39, "highest_NQR_line_MHz": 3.2}, "Mn1": {"Vzz_1e21_V_per_m2": 3.15, "asymmetry": 0.54, "isotope": "55Mn", "quadrupole_coupling_size_MHz": 25.1, "highest_NQR_line_MHz": 7.17}, "Mn2": {"Vzz_1e21_V_per_m2": 3.34, "asymmetry": 0.54, "isotope": "55Mn", "quadrupole_coupling_size_MHz": 26.6, "highest_NQR_line_MHz": 7.61}, "B": {"Vzz_1e21_V_per_m2": -0.56, "asymmetry": 0.44, "Vzz_axis": "along c", "isotope": "11B", "quadrupole_coupling_size_MHz": 0.55, "highest_NQR_line_MHz": 0.283}}}, "ground_state": {"method": "r²SCAN", "program": "dft", "energy_above_hull_meV_per_atom": 134, "magnetic_order": "antiferromagnetic", "kind_of_order_is_decided_in_this_method": false}, "notes_on_the_results": {"notes": ["By Löwdin's projections, B's p orbital along the axis of Vzz holds 1.00 electrons, and the two across it 0.97 each on average. These counts move charge from anions to cations, so they compare only between sites with like neighbours, and to about 0.03 electron. In our tests an imbalance of under 0.2 electron followed the gradient poorly.", "At W, Cr, Mn1 and Mn2, a coarser mesh of k-points may change the gradient by up to a quarter, or by 0.04 × 10²¹ V/m² where it is small.", "The gradients are those of the magnetic state, whose order, uneven filling of the orbitals or slight distortion can give a site a gradient or an asymmetry that the structure's symmetry forbids. Where it makes a site's atoms differ, the largest is given. Vzz runs from +2.79 to +3.34 at Mn2. An NQR line leaves out the hyperfine field of that order, which would split it.", "The remaining notes are on the crystal's structure and ground state.", "The magnetic order is undecided, since the lowest states are too close to rank with confidence."]}, "run_times": {"this_property": ["r²SCAN single point with electric field gradients, 2 runs (20 atoms, spin-polarised): 2.2 min (400 k-points) and 6.3 min (800 k-points) on 16 vCPUs (Intel Xeon).", "r²SCAN single point (20 atoms, 400 k-points, spin-polarised): 2.4 min on 16 vCPUs (Intel Xeon).", "Together these used 2.9 vCPU-hours."]}}